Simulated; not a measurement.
{"formula": "Zr6GaBi", "space_group": "Pm-3", "property": "relaxed structure and formation energy", "method": {"name": "r²SCAN", "program": "our DFT code", "known_error": "On alloys and other crystals with few anions or none in our tests, it missed measured formation enthalpies by 0.05 eV per atom and volumes by 1.5% on average. Its competing phases and elements may have used any of our builds. Put on one zero, their energies agreed within 0.13 meV per atom in nine of ten, but about one magnetic run in fifty ended in another state."}, "notes": ["A learned potential took the relaxation's first steps, and DFT finished it. No distortion of lower symmetry was looked for, except any that an order of spins or orbitals brings, so the crystal may be unstable against one.", "The values with spin–orbit coupling rest on a further run, with no atom moved and the spins started along c. All the others leave it out. In our tests on six compounds, our DFT code and VASP differed by 0.01 eV per atom on average in the coupling's effect on the formation energy.", "The hull is built from a list of measured and predicted phases of these elements, in the same method. Most of those were relaxed by a learned potential and then loosely by DFT, which in a few left the potential's cell as it was.", "In our tests the cohesive energies of 22 transition metals missed by 0.4 eV per atom on average, and a compound carries its elements' errors in proportion.", "Without spin–orbit coupling, which lowers free atoms of Tl, Pb, Bi and Po, the cohesive energy is too high.", "The states at the Fermi level are averaged over about 0.1 eV.", "The formation energy is relative to ω-Zr (lower in r²SCAN than its usual form), α-Ga and rhombohedral Bi.", "Our list of phases has no other structure of this formula, so none was compared."], "caution": "Some of these results are doubtful; see the notes after them.", "values": {"formation_energy_eV_per_atom": -0.284, "energy_above_hull_meV_per_atom": 114, "cohesive_energy_eV_per_atom": 5.19, "band_gap_eV": 0.0, "states_at_fermi_level_per_eV_per_atom": 0.88, "unenhanced_sommerfeld_coefficient_mJ_per_K2_per_mol_of_atoms": 2.08, "density_g_per_cm3": 7.8, "volume_Å3_per_atom": 21.97, "magnetic_order": "ferromagnetic", "kind_of_order_is_decided_in_this_method": true, "net_moment_μB_per_formula_unit": 1.84, "formation_energy_with_spin_orbit_eV_per_atom": -0.269, "band_gap_with_spin_orbit_eV": 0.0, "states_at_fermi_level_with_spin_orbit_per_eV_per_atom": 0.87, "dimensions_of_bonding": 3, "is_polar": false, "nearest_neighbours_Å": {"Zr–Zr": 2.73, "Zr–Ga": 3.11, "Zr–Bi": 3.15}, "neighbours": {"Zr": "10 Zr (1 at 2.73, 1 at 2.88 and 8 at 3.43 Å), 2 Ga at 3.11 Å and 2 Bi at 3.15 Å", "Ga": "12 Zr at 3.11 Å [distorted icosahedron]", "Bi": "12 Zr at 3.15 Å [icosahedron]"}, "lowest_mixture_of_other_formulas": [{"formula": "Zr6GaBi2", "space_group": "P-62m", "share_of_atoms": 0.562, "formation_energy_eV_per_atom": -0.53, "structure_is_from": "OQMD"}, {"formula": "Zr", "share_of_atoms": 0.25}, {"formula": "Zr2Ga", "space_group": "I4/mcm", "share_of_atoms": 0.188, "formation_energy_eV_per_atom": -0.53, "structure_is_from": "the Materials Project"}], "energy_above_that_mixture_meV_per_atom": 114}, "structure": {"cell": {"a": 5.602}, "sites": [["Zr", "6f", 0.2433, 0, 0.5], ["Ga", "1a", 0, 0, 0], ["Bi", "1b", 0.5, 0.5, 0.5]], "relaxed_in": "r²SCAN", "before_relaxation": {"source": "a calculated one from the Alexandria database", "space_group": "Pm-3", "cell": {"a": 5.62}, "sites": [["Zr", "6f", 0.2436, 0, 0.5], ["Ga", "1a", 0, 0, 0], ["Bi", "1b", 0.5, 0.5, 0.5]]}}, "notes_on_the_results": {"notes": ["DFT often gives a metal weak moments that the real one lacks, so this one's may not be real."]}, "run_times": {"relaxation_and_ground_state": ["The learned potential PET-MAD, first guess at the structure, which DFT may not use (8 atoms): 12 s on 4 vCPUs (AMD EPYC).", "Our DFT code, r²SCAN single point, 8 runs (8 atoms): from 4 s (250 k-points, light settings) to 37 s (500 k-points, spin-polarised) on 4 vCPUs, summing to 2.2 min.", "Our DFT code, r²SCAN single point, 3 runs (16 atoms, spin-polarised, light settings): from 10 s (5×5×5 k-mesh) to 52 s (128 k-points) on 16 vCPUs (Intel Xeon), summing to 72 s.", "Our DFT code, r²SCAN relaxation (8 atoms, 250 k-points, spin-polarised, 5 steps): 13 s on 16 vCPUs (Intel Xeon).", "Our DFT code, r²SCAN single point with band energies (8 atoms, 500 k-points, bands at 98 k-points, spin-polarised): 27 s on 16 vCPUs (Intel Xeon).", "Our DFT code, r²SCAN single point with density of states (8 atoms, 5×5×5 k-mesh, 10×10×10 k-mesh for the density of states, spin-polarised): 20 s on 16 vCPUs (Intel Xeon).", "Our DFT code, r²SCAN+SOC single point with density of states (8 atoms, 5×5×5 k-mesh, 10×10×10 k-mesh for the density of states): 33 s on 16 vCPUs (Intel Xeon).", "Together these used 54 vCPU-minutes."]}}